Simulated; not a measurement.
{"formula": "Cs2BaCu2F7", "space_group": "I4/mmm", "property": "effective masses", "method": {"name": "r²SCAN without spin–orbit coupling or phonons, as the bare bands' conductivity masses, averaged over each edge's carriers at 300 K", "program": "The DFT code and BoltzTraP2 26.3.1"}, "notes": ["A carrier's mass is the harmonic mean over directions.", "The distance to the next band is the least at one k-point, among the states within 0.1 eV of the edge.", "The masses are averaged over magnetic domains.", "The moments are held in their order, which a real crystal may have lost at 300 K. Another order, even of nearly the same energy, can halve or double a heavy mass.", "Values are capped at 50 mₑ. A heavier mass is only rough, and the interpolation's noise can make it far too light.", "The remaining notes are on the crystal's structure and ground state.", "r²SCAN can choose the wrong magnetic order, or give one to a crystal that really has none."], "caution": "Some of these results are doubtful; see the notes after them.", "structure": {"cell": {"a": 4.305, "c": 22.132}, "sites": [["Cs", "4e", 0, 0, 0.1814], ["Ba", "2a", 0, 0, 0], ["Cu", "4e", 0, 0, 0.4089], ["F", "2b", 0, 0, 0.5], ["F", "4e", 0, 0, 0.3193], ["F", "8g", 0, 0.5, 0.0797]], "relaxed_in": "r²SCAN", "starting_structure": "a calculated one from the Alexandria database"}, "values": {"electron_mass_mₑ": 6.8, "electron_masses_by_direction_mₑ": {"in the ab plane": 4.6, "along c": "over 50"}, "electron_density_of_states_mass_mₑ": 5.5, "effective_density_of_conduction_states_at_300_K_per_cm3": 3.2e+20, "distance_to_the_next_conduction_band_of_its_spin_eV": 2.19, "hole_mass_mₑ": 14, "hole_masses_by_direction_mₑ": {"in the ab plane": 9.1, "along c": "over 50"}, "hole_density_of_states_mass_mₑ": 11, "effective_density_of_valence_states_at_300_K_per_cm3": 9.8e+20, "distance_to_the_next_valence_band_of_its_spin_eV": 0.07}, "ground_state": {"method": "r²SCAN", "program": "dft", "energy_above_hull_meV_per_atom": 57, "magnetic_order": "antiferromagnetic", "kind_of_order_is_decided_in_this_method": false}, "notes_on_the_results": {"notes": ["Electrons: 4.58 mₑ in the ab plane and 150 along c, with a harmonic mean of 6.76. Their density-of-states mass, with all bands and valleys, is 5.48 mₑ. At the edge's own wavevector, the next band of its spin lies 3.21 eV higher. Among the states within 0.1 eV of the edge, that vertical distance falls to about 2.19 eV.", "Holes: 9.14 mₑ in the ab plane and 3200 along c, with a harmonic mean of 13.7. Their density-of-states mass, with all bands and valleys, is 11.5 mₑ. At the edge's own wavevector, the next band of its spin lies 0.29 eV lower. Among the states within 0.1 eV of the edge, that vertical distance falls to about 0.07 eV.", "The gap of these bands, 0.24 eV, is well under HSE06's, 0.56, but HSE06 can overstate the gaps of such compounds, so either may be the nearer.", "The magnetic cell is twice as large as the crystal's primitive cell. That folds the bands, so the next band can be the same one, brought from another wavevector.", "The remaining notes are on the crystal's structure and ground state.", "The magnetic order is undecided, since the lowest states are too close to rank with confidence.", "The gap depends on the order: in r²SCAN and on the same k-points, another state, with a net moment of 1.0 μB per formula unit, has no gap.", "In its magnetic order, a distortion strains the crystal by up to 0.6%, which is averaged out in the structure that is given.", "Without a U, the gap in r²SCAN of a compound with moments on an open d shell can be several times too narrow."], "on_the_method": {"known_error": "We have no test on magnets or on bands as narrow as its electrons' and holes', whose masses depend strongly on the functional, and whose real carriers often hop as small polarons."}}, "run_times": {"this_property": ["r²SCAN single point with band energies, 4 runs (24 atoms, 288 k-points, spin-polarised): from 28 s (bands at 46 k-points) to 3.5 min (bands at 320 k-points) on 16 vCPUs, summing to 7.2 min.", "BoltzTraP2, band interpolation and Boltzmann transport (24 atoms, 8 bands, 232 irreducible k-points): 7 s on 4 vCPUs (Intel Xeon).", "Together these used 1.9 vCPU-hours."]}}